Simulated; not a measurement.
{"material": "Ca(111) on LaB₆(111) (calcium hexaboride structure)", "family": "metal films on borides", "design": {"metal": "Ca(111)", "substrate": "LaB6(111)"}, "interface": "Ca(111) on LaB₆(111) (calcium hexaboride structure)", "metal_structure": "fcc", "model": "A clean film on a clean face, at 0 K. It is strained to a common cell with at least six of its atoms to a layer, and never to a smaller one or a multiple of that, even where the two lattices match, so it usually meets the face at many different sites. The work of adhesion is the work to part them, or twice the metal's surface energy if that is less. The contact angle follows from it by the Young–Dupré equation.", "method": "r²SCAN+rVV10 with PAW at 450 eV, in the DFT code. The learned potential PET-MAD searched for the face's reconstruction and the film's placing, and DFT relaxed the lowest that it found, with the ceramic's lower half held and the film's outer layers rigid. There is no dipole correction. Each material's crystal and surface energy, and an insulator's band edges, were calculated once beforehand, and aren't among this design's timed runs.", "check_against_measurements": {"summary": "The work of adhesion was compared with published wetting, mostly read at second hand (Samsonov 1973, Passerone 2006 and 2007, and others). Nearly all is of liquid drops, whose works were divided by 0.78, the median ratio of the liquids' measured tensions to the calculated surface energies. On 18 pairs, changes were 1.21 J/m² off, against 1.36 for predicting none. All 18 were calculated to wet fully, though 13 were measured at over 90°, perhaps on oxidised faces. Each value is then twice the metal's surface energy, whatever the substrate. With one disputed pair, Cu on TiB₂, the method is no better than predicting no change. The height is unchecked. Those pairs are all on TiB₂, ZrB₂ and HfB₂, so the other borides are unchecked, as are films of Sb, Bi and compounds.", "properties": {"work of adhesion": {"bar": "missed, with an error in a change of 1.21 J/m² where at most 0.45 was allowed, and 55% of signs right where 80% were needed", "least_change_taken_as_resolved": "1.3 J/m²"}}}, "caution": "Some of these results are doubtful; see the notes after them.", "work_of_adhesion_J_per_m2": 1.12, "work_to_part_J_per_m2": 1.54, "work_to_part_before_sides_relax_J_per_m2": 2.16, "work_to_part_by_PET_MAD_J_per_m2": 1.43, "given_back_as_sides_relax_J_per_m2": {"film": 0.47, "ceramic": 0.16}, "contact_angle_degrees": 0, "metal_surface_energy_J_per_m2": 0.56, "ceramic_surface_energy_mean_of_both_faces_J_per_m2": 1.83, "first_layer_above_highest_ceramic_atom_angstrom": 2.23, "first_layer_to_nearest_ceramic_atom": {"Ca–B": {"least_angstrom": 2.62, "mean_angstrom": 2.92, "film_atoms": 7, "film_atoms_near_the_least": 6, "near_means_within_angstrom": 0.35}, "Ca–La": {"least_angstrom": 3.81, "mean_angstrom": 4.0, "film_atoms": 7, "film_atoms_near_the_least": 4, "near_means_within_angstrom": 0.35}}, "in_the_top_angstrom_of_a_cell_of_the_bare_face": "6 B and 1 La", "area_angstrom2": 89.4, "film_principal_strains": [-0.0214, -0.0214], "angle_as_laid_between_film_shortest_in_plane_bond_and_face_shortest_repeat_degrees": 10.9, "k_mesh": [3, 3, 1], "crystals": ["LaB₆ is indexed in Pm-3m, with a = 4.147 Å, as DFT relaxed it. It started from the Crystallography Open Database's entry 2104747, which PET-MAD relaxed first."], "structure_relaxed_by_PET_MAD": {"cell_angstrom": [[8.797, 5.079, 0.0], [-0.0, 10.158, 0.0], [0.0, 0.0, 31.238]], "elements": ["B", "B", "B", "B", "B", "B", "B", "B", "B", "La", "La", "La", "B", "B", "B", "B", "B", "B", "B", "B", "B", "B", "B", "B", "B", "B", "B", "B", "B", "B", "La", "La", "La", "B", "B", "B", "B", "B", "B", "B", "B", "B", "B", "B", "B", "B", "B", "B", "B", "B", "B", "La", "La", "La", "B", "B", "B", "B", "B", "B", "B", "B", "B", "B", "B", "B", "B", "B", "B", "B", "B", "B", "La", "La", "La", "B", "B", "B", "B", "B", "B", "B", "B", "B", "Ca", "Ca", "Ca", "Ca", "Ca", "Ca", "Ca", "Ca", "Ca", "Ca", "Ca", "Ca", "Ca", "Ca", "Ca", "Ca", "Ca", "Ca", "Ca", "Ca", "Ca", "Ca", "Ca", "Ca", "Ca", "Ca", "Ca", "Ca"], "positions_angstrom": [[3.741, 4.613, 5.5], [6.673, 9.692, 5.5], [0.809, 9.692, 5.5], [5.865, 11.091, 5.501], [0.0, 0.933, 5.501], [2.933, 6.012, 5.501], [7.989, 14.77, 5.502], [2.125, 4.612, 5.502], [5.057, 9.691, 5.502], [2.932, 1.693, 5.956], [5.864, 6.772, 5.956], [8.796, 11.85, 5.956], [4.993, 3.889, 6.272], [7.925, 8.968, 6.272], [2.061, 8.968, 6.272], [5.864, 12.537, 6.272], [8.796, 7.458, 6.272], [2.932, 7.458, 6.272], [6.736, 3.889, 6.273], [0.872, 3.889, 6.273], [3.804, 8.968, 6.273], [6.746, 13.034, 7.732], [0.881, 2.876, 7.732], [3.814, 7.955, 7.732], [5.864, 4.404, 7.731], [8.796, 9.483, 7.731], [2.932, 9.483, 7.731], [4.982, 2.877, 7.731], [7.914, 7.955, 7.731], [2.05, 7.955, 7.731], [0.002, 10.155, 8.316], [2.934, 5.076, 8.316], [5.866, 10.155, 8.316], [2.052, 2.201, 8.723], [4.984, 7.28, 8.723], [7.917, 12.358, 8.723], [2.932, 10.834, 8.723], [5.864, 5.756, 8.723], [-0.0, 5.756, 8.723], [3.812, 2.201, 8.723], [6.744, 7.28, 8.723], [0.88, 7.28, 8.723], [3.808, 11.343, 10.165], [6.742, 6.266, 10.167], [0.875, 6.264, 10.183], [2.933, 2.706, 10.166], [5.86, 7.785, 10.167], [0.0, 7.783, 10.183], [2.056, 1.186, 10.166], [4.989, 6.261, 10.167], [7.921, 11.344, 10.182], [5.887, 13.529, 10.782], [8.799, 8.477, 10.782], [2.92, 8.444, 10.781], [4.982, 10.659, 11.145], [7.926, 5.592, 11.148], [2.061, 5.577, 11.164], [2.939, 4.062, 11.146], [5.853, 9.146, 11.149], [8.798, 14.231, 11.165], [0.875, 10.67, 11.146], [3.811, 5.574, 11.148], [6.732, 10.66, 11.164], [3.834, 4.553, 12.601], [6.721, 9.647, 12.625], [0.88, 9.664, 12.621], [5.849, 11.166, 12.62], [8.798, 6.119, 12.601], [2.943, 6.074, 12.625], [7.926, 14.747, 12.625], [2.064, 4.559, 12.619], [4.959, 9.638, 12.599], [2.931, 11.847, 12.94], [5.862, 6.77, 12.942], [8.792, 11.849, 13.073], [5.062, 3.851, 13.484], [7.94, 8.966, 13.51], [2.068, 8.931, 13.51], [5.884, 12.559, 13.512], [-0.008, 2.455, 13.483], [2.919, 7.472, 13.507], [6.729, 14.026, 13.51], [0.839, 3.892, 13.511], [3.737, 8.922, 13.482], [11.201, 13.199, 16.109], [8.765, 9.07, 16.109], [14.652, 11.843, 16.762], [11.937, 9.892, 15.079], [8.909, 15.546, 15.081], [15.197, 18.338, 16.111], [14.334, 15.175, 15.079], [12.927, 13.428, 19.483], [10.566, 10.478, 19.175], [8.089, 7.456, 19.484], [14.129, 9.559, 19.486], [11.722, 16.917, 18.135], [9.069, 14.064, 19.169], [15.508, 16.05, 19.17], [15.059, 14.008, 22.535], [12.546, 11.106, 22.535], [10.032, 8.204, 22.535], [7.519, 5.301, 22.535], [13.802, 17.636, 22.535], [11.289, 14.733, 22.535], [8.776, 11.831, 22.535], [10.87, 12.557, 25.738], [8.357, 9.654, 25.738], [14.64, 11.831, 25.738], [12.127, 8.929, 25.738], [9.613, 16.184, 25.738], [15.897, 18.361, 25.738], [13.383, 15.459, 25.738]]}, "structure_relaxed_by_DFT": {"cell_angstrom": [[8.797, 5.079, 0.0], [-0.0, 10.158, 0.0], [0.0, 0.0, 31.238]], "elements": ["B", "B", "B", "B", "B", "B", "B", "B", "B", "La", "La", "La", "B", "B", "B", "B", "B", "B", "B", "B", "B", "B", "B", "B", "B", "B", "B", "B", "B", "B", "La", "La", "La", "B", "B", "B", "B", "B", "B", "B", "B", "B", "B", "B", "B", "B", "B", "B", "B", "B", "B", "La", "La", "La", "B", "B", "B", "B", "B", "B", "B", "B", "B", "B", "B", "B", "B", "B", "B", "B", "B", "B", "La", "La", "La", "B", "B", "B", "B", "B", "B", "B", "B", "B", "Ca", "Ca", "Ca", "Ca", "Ca", "Ca", "Ca", "Ca", "Ca", "Ca", "Ca", "Ca", "Ca", "Ca", "Ca", "Ca", "Ca", "Ca", "Ca", "Ca", "Ca", "Ca", "Ca", "Ca", "Ca", "Ca", "Ca", "Ca"], "positions_angstrom": [[3.741, 4.613, 5.5], [6.673, 9.692, 5.5], [0.809, 9.692, 5.5], [5.865, 11.091, 5.501], [0.0, 0.933, 5.501], [2.933, 6.012, 5.501], [7.989, 14.77, 5.502], [2.125, 4.612, 5.502], [5.057, 9.691, 5.502], [2.932, 1.693, 5.956], [5.864, 6.772, 5.956], [8.796, 11.85, 5.956], [4.993, 3.889, 6.272], [7.925, 8.968, 6.272], [2.061, 8.968, 6.272], [5.864, 12.537, 6.272], [8.796, 7.458, 6.272], [2.932, 7.458, 6.272], [6.736, 3.889, 6.273], [0.872, 3.889, 6.273], [3.804, 8.968, 6.273], [6.746, 13.034, 7.732], [0.881, 2.876, 7.732], [3.814, 7.955, 7.732], [5.864, 4.404, 7.731], [8.796, 9.483, 7.731], [2.932, 9.483, 7.731], [4.982, 2.877, 7.731], [7.914, 7.955, 7.731], [2.05, 7.955, 7.731], [0.002, 10.155, 8.316], [2.934, 5.076, 8.316], [5.866, 10.155, 8.316], [2.052, 2.201, 8.723], [4.984, 7.28, 8.723], [7.917, 12.358, 8.723], [2.932, 10.834, 8.723], [5.864, 5.756, 8.723], [0.0, 5.756, 8.723], [3.812, 2.201, 8.723], [6.744, 7.28, 8.723], [0.88, 7.28, 8.723], [3.816, 11.344, 10.154], [6.75, 6.264, 10.155], [0.883, 6.264, 10.164], [2.932, 2.713, 10.155], [5.865, 7.794, 10.156], [0.003, 7.791, 10.165], [2.052, 1.184, 10.155], [4.983, 6.263, 10.156], [7.916, 11.345, 10.165], [5.875, 13.55, 10.693], [8.796, 8.473, 10.691], [2.938, 8.464, 10.691], [4.985, 10.672, 11.115], [7.924, 5.591, 11.116], [2.052, 5.589, 11.132], [2.934, 4.063, 11.115], [5.864, 9.148, 11.116], [8.802, 14.222, 11.133], [0.886, 10.669, 11.115], [3.814, 5.586, 11.116], [6.747, 10.673, 11.133], [3.833, 4.561, 12.556], [6.74, 9.648, 12.574], [0.898, 9.66, 12.569], [5.855, 11.189, 12.569], [8.803, 6.122, 12.555], [2.945, 6.096, 12.572], [7.918, 14.744, 12.574], [2.054, 4.56, 12.57], [4.967, 9.646, 12.556], [2.934, 11.857, 12.907], [5.865, 6.779, 12.913], [8.798, 11.858, 12.998], [5.057, 3.868, 13.448], [7.939, 8.958, 13.485], [2.083, 8.956, 13.503], [5.872, 12.568, 13.503], [-0.002, 2.45, 13.445], [2.943, 7.479, 13.486], [6.723, 14.05, 13.487], [0.851, 3.885, 13.503], [3.753, 8.935, 13.447], [11.323, 13.281, 16.079], [8.771, 8.947, 16.079], [14.658, 11.853, 16.739], [11.894, 9.927, 15.054], [8.917, 15.499, 15.053], [15.09, 18.407, 16.079], [14.379, 15.216, 15.054], [12.933, 13.431, 19.478], [10.578, 10.499, 19.086], [8.089, 7.455, 19.477], [14.131, 9.565, 19.476], [11.721, 16.924, 18.102], [9.052, 14.067, 19.081], [15.52, 16.038, 19.08], [15.061, 14.009, 22.48], [12.547, 11.107, 22.48], [10.034, 8.205, 22.48], [7.521, 5.302, 22.48], [13.804, 17.637, 22.48], [11.291, 14.734, 22.48], [8.777, 11.832, 22.48], [10.872, 12.558, 25.684], [8.358, 9.656, 25.684], [14.642, 11.832, 25.684], [12.128, 8.93, 25.684], [9.615, 16.186, 25.684], [15.898, 18.362, 25.684], [13.385, 15.46, 25.684]]}, "work_of_adhesion_is_capped": "The calculated work to part is larger than the metal's own work of cohesion, so the work of adhesion is the latter. The work to part is the interface's, and a margin of under about 0.1 J/m² doesn't settle which would break first.", "notes_on_the_results": {"warnings": ["The first layer's atoms have moved sideways against one another by 0.9 Å in rms, so that layer has turned or rearranged under the rest of the film, and the results are for that structure. In PET-MAD this placing takes 1.43 J/m² to part, against a median of 1.43 for all 16."]}, "run_times": ["search of a film's placings with PET-MAD (112 atoms): 87 s on 16 vCPUs (AMD EPYC).", "r²SCAN+rVV10 relaxation of a slab, 5 runs (28 to 112 atoms): 20 to 960 s each on 16 vCPUs (AMD EPYC, Intel Xeon)."]}